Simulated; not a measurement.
{"material": "PbZr₀.₂₅Sn₀.₇₅O₃/K₀.₅Ag₀.₅TaO₃ on CaZr₀.₅Sn₀.₅O₃(001)", "family": "junctions of perovskite oxides", "design": {"substrate": "CaZr0.5Sn0.5O3", "face": "001", "first": "PbZr0.25Sn0.75O3", "second": "K0.5Ag0.5TaO3"}, "junction": "PbZr₀.₂₅Sn₀.₇₅O₃/K₀.₅Ag₀.₅TaO₃ on CaZr₀.₅Sn₀.₅O₃(001)", "structure": "perovskite", "substrate": "CaZr₀.₅Sn₀.₅O₃", "face": "(001)", "method": {"program": "dft", "version": "0.2.0 for most permittivities and relaxations of superlattices", "settings": "PAW at 520 eV. Each layer is relaxed in r²SCAN as a strained bulk crystal. Its band edges are those of a dielectric-dependent hybrid, which is PBE0 with its share of exact exchange set once to the inverse of the layer's electronic permittivity in r²SCAN. r²SCAN adds the shifts from a finer k-mesh and from spin–orbit coupling. The potentials at the atoms of an r²SCAN superlattice line up the two layers, whose middles are held while the interfaces relax, and the barriers are the mean of its two interfaces'."}, "check_against_measurements": {"summary": "The barrier for holes was compared with five measured junctions (Schafranek et al., 2011; Treske et al., 2015; Baniecki et al., 2017; Kim et al., 2019; Hoffmann et al., 2026), which are too few for a verdict. Two of the five are photoemission values that their authors think 0.3 and 0.4 eV too small, and two more junctions were left out since laboratories disagree. Its mean error was 0.58 eV in a value, more than the measured values' mean size of 0.34 eV, and 0.43 eV in a change between two junctions, which beats predicting no change (0.73 eV) only through one of the five. Two barriers calculated as 1.1 eV were measured as 0.16 and 0.30 eV, and one calculated as −0.54 eV as 0.15 eV. HSE06, which hadn't been chosen beforehand, did better on the same five, with 0.37 eV in a value and 0.16 eV in a change. The barrier for electrons did worse than predicting no change, with a mean error of 1.2 eV on six junctions, whose values were derived from valence offsets and gaps, or from tunnelling fits that their authors call underestimates (Kim et al., 2017 and 2019; Cho et al., 2021). Alloys and the gaps are unchecked.", "properties": {"barrier for holes": {"bar": "missed, with too few cases, an error in a change of 0.43 eV, against a bar of 0.35 and 0.73 for predicting no change, and an error in a value of 0.58 eV, against a bar of 0.17", "least_change_taken_as_resolved": "0.75 eV"}}, "failed": {"barrier for electrons": "an error in a change of 0.83 eV, against a bar of 0.13 and 0.27 for predicting no change"}}, "warnings": "An alloy is one small ordered cell, the interfaces are undoped, and the atoms don't vibrate. Whether a layer could be grown, or would relax its strain, separate or take another structure, is untested. Each bulk layer keeps a centre of inversion, so a ferroelectric is calculated unpolarised. The superlattice's free planes can polarise. In five junctions with a titanate, barring their moves in the plane changed the r²SCAN line-up by up to 0.05 eV. Relaxed in the DFT code's r²SCAN, eleven alloys' lattice constants lay from 0.1% below to 0.8% above the interpolated ones, so an alloy's strains can be out by that much. Two B cations in equal amounts are in rock-salt order, whose gap may be far from a random alloy's. The layers share an AO plane at one interface and a BO₂ plane at the other, and the barriers are the mean of the two. Those planes leave no charge even where the cations' valences differ, so any electron gas is left out.", "definitions": "The barrier for electrons is the second layer's conduction edge less the first's, and that for holes is the first's valence edge less the second's. Of the four methods, the last is the result, and the only one that the check against measurements speaks of. The substrate only sets the lattice in the plane. Strain is positive under tension, against a lattice that in an alloy is interpolated linearly between calculated ones.", "barriers_from_the_first_layer_into_the_second_eV": {"r²SCAN": {"electrons": -0.51, "holes": 0.205}, "HSE06": {"electrons": -0.339, "holes": 0.41}, "dielectric-dependent hybrid": {"electrons": -0.307, "holes": 0.408}, "that hybrid with spin–orbit coupling": {"electrons": -0.116, "holes": 0.388}}, "calculated_alignment": "staggered (type II)", "layers": [{"material": "PbZr₀.₂₅Sn₀.₇₅O₃", "is_an_ordered_model_of_an_alloy": true, "strains_along_the_cell_vectors_in_the_plane_percent": [-2.58, -2.58], "principal_strains_in_the_plane_percent": [-2.58, -2.58], "strain_along_the_growth_percent": 2.87, "mean_bonds_A": {"Zr–O": 2.081, "Sn–O": 2.055}, "mean_B_O_B_angles_degrees": {"in the plane": 156.2, "across the plane": 167.3}, "electronic_permittivity_r2scan": 5.62, "share_of_exact_exchange": 0.178, "orbitals_of_the_edges_r2scan": {"valence": {"O 2s": 0.007, "O 2p": 0.707, "Sn 5p": 0.009, "Pb 6s": 0.266, "Pb 6p": 0.01}, "conduction": {"O 2s": 0.136, "O 2p": 0.058, "Zr 4d": 0.014, "Pb 6p": 0.787}}, "gap_eV": {"r²SCAN": 2.863, "HSE06": 3.453, "dielectric-dependent hybrid": 3.632, "that hybrid with spin–orbit coupling": 3.306}, "structure_before_relaxing_A": {"symbols": ["O", "O", "O", "O", "O", "O", "O", "O", "O", "O", "O", "O", "Zr", "Sn", "Sn", "Sn", "Pb", "Pb", "Pb", "Pb"], "cell": [[5.632, 0.0, 0.0], [0.0, 5.632, 0.0], [0.0, 0.0, 8.304088]], "positions": [[1.2672, 1.5488, -0.207617], [4.0832, 1.2672, 0.207617], [1.5488, 4.3648, -0.207617], [4.3648, 4.0832, 0.207617], [0.28158, 0.0, 2.076022], [2.53442, 2.816, 2.076022], [1.5488, 1.2672, 4.359661], [4.3648, 1.5488, 3.944427], [1.2672, 4.0832, 4.359661], [4.0832, 4.3648, 3.944427], [-0.28158, 0.0, 6.228066], [3.09758, 2.816, 6.228066], [0.0, 0.0, 0.0], [2.816, 2.816, 0.0], [0.0, 0.0, 4.152044], [2.816, 2.816, 4.152044], [2.816, 0.0, 2.076022], [0.0, 2.816, 2.076022], [2.816, 0.0, 6.228066], [0.0, 2.816, 6.228066]]}, "structure_after_relaxing_A": {"symbols": ["O", "O", "O", "O", "O", "O", "O", "O", "O", "O", "O", "O", "Zr", "Sn", "Sn", "Sn", "Pb", "Pb", "Pb", "Pb"], "cell": [[5.632, 0.0, 0.0], [0.0, 5.632, 0.0], [0.047097, -0.045724, 8.40939]], "positions": [[1.19658, 1.647451, 8.263927], [3.927624, 1.140253, -0.002235], [1.751473, 4.446023, 8.411625], [4.482516, 3.938825, 0.145462], [0.161604, 0.131, 2.129656], [2.643342, 2.619618, 2.119211], [1.723612, 1.096326, 4.36218], [4.547509, 1.687835, 4.20276], [1.131588, 3.898441, 4.20663], [3.955484, 4.48995, 4.047209], [5.517492, -0.176724, 6.279734], [3.035755, 2.966658, 6.290178], [-0.0, 0.0, 0.0], [2.816, 2.816, 0.0], [0.023548, -0.022862, 4.204695], [2.839548, 2.793138, 4.204695], [2.777821, 0.054583, 2.09901], [0.072505, 2.766385, 2.13794], [2.901276, -0.100307, 6.31038], [-0.025408, 2.819891, 6.271449]]}}, {"material": "K₀.₅Ag₀.₅TaO₃", "is_an_ordered_model_of_an_alloy": true, "strains_along_the_cell_vectors_in_the_plane_percent": [0.61, 0.61], "principal_strains_in_the_plane_percent": [0.61, 0.61], "strain_along_the_growth_percent": 0.29, "mean_bonds_A": {"Ta–O": 1.989}, "mean_B_O_B_angles_degrees": {"in the plane": 179.9, "across the plane": 180.0}, "electronic_permittivity_r2scan": 5.32, "share_of_exact_exchange": 0.188, "orbitals_of_the_edges_r2scan": {"valence": {"O 2p": 0.829, "Ag 4d": 0.169}, "conduction": {"Ta 5d": 1.0}}, "gap_eV": {"r²SCAN": 2.558, "HSE06": 3.525, "dielectric-dependent hybrid": 3.733, "that hybrid with spin–orbit coupling": 3.577}, "structure_before_relaxing_A": {"symbols": ["O", "O", "O", "O", "O", "O", "O", "O", "O", "O", "O", "O", "Ta", "Ta", "Ta", "Ta", "K", "Ag", "K", "Ag"], "cell": [[5.632, 0.0, 0.0], [0.0, 5.632, 0.0], [0.0, 0.0, 7.888289]], "positions": [[1.2672, 1.5488, -0.197201], [4.0832, 1.2672, 0.197201], [1.5488, 4.3648, -0.197201], [4.3648, 4.0832, 0.197201], [0.281608, 0.0, 1.972072], [2.534392, 2.816, 1.972072], [1.2672, 1.5488, 4.141346], [4.0832, 1.2672, 3.746943], [1.5488, 4.3648, 4.141346], [4.3648, 4.0832, 3.746943], [-0.281608, 0.0, 5.916216], [3.097608, 2.816, 5.916216], [0.0, 0.0, 0.0], [2.816, 2.816, 0.0], [0.0, 0.0, 3.944144], [2.816, 2.816, 3.944144], [2.816, 0.0, 1.972072], [0.0, 2.816, 1.972072], [2.816, 0.0, 5.916216], [0.0, 2.816, 5.916216]]}, "structure_after_relaxing_A": {"symbols": ["O", "O", "O", "O", "O", "O", "O", "O", "O", "O", "O", "O", "Ta", "Ta", "Ta", "Ta", "K", "Ag", "K", "Ag"], "cell": [[5.632, 0.0, 0.0], [0.0, 5.632, 0.0], [0.0, 0.0, 7.940015]], "positions": [[1.409197, 1.406805, 7.939266], [4.223536, 1.407537, 0.000112], [1.408464, 4.224463, 7.939903], [4.222803, 4.225195, 0.000749], [0.000515, 0.00045, 1.985004], [2.81536, 2.815658, 1.985004], [1.409197, 1.406805, 3.970757], [4.223536, 1.407537, 3.969895], [1.408464, 4.224463, 3.97012], [4.222803, 4.225195, 3.969258], [5.631485, -0.00045, 5.955012], [2.81664, 2.816342, 5.955012], [-0.0, 0.0, -0.0], [2.816, 2.816, -0.0], [-0.0, 0.0, 3.970008], [2.816, 2.816, 3.970008], [2.816012, -2e-06, 1.985004], [-0.000123, 2.816043, 1.985004], [2.815988, 2e-06, 5.955012], [0.000123, 2.815957, 5.955012]]}}], "superlattice": {"thicknesses_A": {"K₀.₅Ag₀.₅TaO₃": 21.8, "PbZr₀.₂₅Sn₀.₇₅O₃": 27.3}, "atoms_held": [1, 3, 6, 8, 11, 14, 17, 20, 23, 26, 29, 31, 34, 36, 39, 42, 45, 48, 51, 53, 56, 59, 63, 66, 70, 73, 76, 79, 82, 85, 89, 92, 95, 98, 102, 105, 108, 111, 115, 118], "structure_before_relaxing_A": {"symbols": ["O", "O", "O", "O", "O", "O", "O", "O", "O", "O", "O", "O", "O", "O", "O", "O", "O", "O", "O", "O", "O", "O", "O", "O", "O", "O", "O", "O", "O", "O", "O", "O", "O", "Ta", "Ta", "Ta", "Ta", "Ta", "Ta", "Ta", "Ta", "Ta", "Ta", "Ta", "K", "K", "K", "Ag", "Ag", "Ag", "K", "K", "Ag", "Ag", "Ag", "O", "O", "O", "O", "O", "O", "O", "O", "O", "O", "O", "O", "O", "O", "O", "O", "O", "O", "O", "O", "O", "O", "O", "O", "O", "O", "O", "O", "O", "O", "O", "O", "O", "O", "O", "O", "O", "O", "O", "Zr", "Zr", "Zr", "Sn", "Sn", "Sn", "Sn", "Sn", "Sn", "Sn", "Sn", "Sn", "Sn", "Pb", "Pb", "Pb", "Pb", "Pb", "Pb", "Pb", "Pb", "Pb", "Pb", "Pb", "Pb", "Pb"], "cell": [[5.632, 0.0, 0.0], [0.0, 5.632, 0.0], [0.153065, -0.148603, 49.165559]], "positions": [[1.562262, 1.258202, 49.16481], [1.409197, 1.406805, 7.939266], [1.409197, 1.406805, 15.879281], [4.223536, 1.407537, 7.940127], [4.223536, 1.407537, 15.880142], [1.561529, 4.07586, 49.165447], [1.408464, 4.224463, 7.939903], [1.408464, 4.224463, 15.879918], [4.222803, 4.225195, 7.940764], [4.222803, 4.225195, 15.880779], [5.632515, 0.00045, 1.985004], [5.632515, 0.00045, 9.925019], [5.632515, 0.00045, 17.865034], [2.81536, 2.815658, 1.985004], [2.81536, 2.815658, 9.925019], [2.81536, 2.815658, 17.865034], [1.409197, 1.406805, 3.970757], [1.409197, 1.406805, 11.910772], [1.409197, 1.406805, 19.850787], [4.223536, 1.407537, 3.969895], [4.223536, 1.407537, 11.90991], [4.223536, 1.407537, 19.849925], [1.408464, 4.224463, 3.97012], [1.408464, 4.224463, 11.910135], [1.408464, 4.224463, 19.85015], [4.222803, 4.225195, 3.969258], [4.222803, 4.225195, 11.909273], [4.222803, 4.225195, 19.849288], [5.631485, -0.00045, 5.955012], [5.631485, -0.00045, 13.895027], [2.81664, 2.816342, 5.955012], [2.81664, 2.816342, 13.895027], [2.81664, 2.816342, 21.835042], [-0.0, -0.0, -0.0], [5.632, -0.0, 7.940015], [5.632, -0.0, 15.88003], [2.816, 2.816, 7.940015], [2.816, 2.816, 15.88003], [5.632, -0.0, 3.970008], [5.632, -0.0, 11.910023], [5.632, -0.0, 19.850038], [2.816, 2.816, 3.970008], [2.816, 2.816, 11.910023], [2.816, 2.816, 19.850038], [2.816012, -2e-06, 1.985004], [2.816012, -2e-06, 9.925019], [2.816012, -2e-06, 17.865034], [5.631877, 2.816043, 1.985004], [5.631877, 2.816043, 9.925019], [5.631877, 2.816043, 17.865034], [2.815988, 2e-06, 5.955012], [2.815988, 2e-06, 13.895027], [5.632123, 2.815957, 5.955012], [5.632123, 2.815957, 13.895027], [5.632123, 2.815957, 21.835042], [1.161257, 1.681744, 23.791926], [1.208354, 1.63602, 32.201316], [1.255451, 1.590296, 40.610706], [3.939398, 1.128822, 23.935154], [3.986495, 1.083098, 32.344544], [4.033592, 1.037374, 40.753934], [4.080689, 0.99165, 49.163324], [1.71615, 4.480316, 23.939624], [1.763247, 4.434592, 32.349014], [1.810344, 4.388868, 40.758404], [4.49429, 3.927394, 24.082851], [4.541387, 3.88167, 32.492241], [4.588484, 3.835946, 40.901631], [4.482516, 3.938825, 0.145462], [0.173378, 0.119569, 26.067045], [0.220475, 0.073845, 34.476435], [0.267572, 0.028121, 42.885825], [2.655116, 2.608187, 26.0566], [2.702213, 2.562463, 34.46599], [2.74931, 2.516739, 42.87538], [1.735386, 1.084895, 28.299569], [1.782483, 1.039171, 36.708959], [1.82958, 0.993447, 45.118349], [4.559283, 1.676404, 28.140149], [4.60638, 1.63068, 36.549539], [4.653477, 1.584956, 44.958929], [1.143362, 3.88701, 28.144019], [1.190459, 3.841286, 36.553409], [1.237556, 3.795562, 44.962799], [3.967258, 4.478519, 27.984598], [4.014355, 4.432795, 36.393988], [4.061452, 4.387071, 44.803378], [5.482169, 5.489569, 21.807733], [5.529266, 5.443845, 30.217123], [5.576363, 5.398121, 38.626513], [5.62346, 5.352397, 47.035903], [3.047529, 2.955227, 30.227567], [3.094626, 2.909503, 38.636957], [3.141723, 2.863779, 47.046347], [5.643774, -0.011431, 23.937389], [5.690871, -0.057155, 32.346779], [5.737968, -0.102879, 40.756169], [2.827774, 2.804569, 23.937389], [2.874871, 2.758845, 32.346779], [2.921968, 2.713121, 40.756169], [2.816, 2.816, 0.0], [5.667322, -0.034293, 28.142084], [5.714419, -0.080017, 36.551474], [5.761516, -0.125741, 44.960864], [2.851322, 2.781707, 28.142084], [2.898419, 2.735983, 36.551474], [2.945516, 2.690259, 44.960864], [2.789595, 0.043152, 26.036399], [2.836692, -0.002572, 34.445789], [2.883789, -0.048296, 42.855179], [0.084279, 2.754954, 26.075329], [0.131376, 2.70923, 34.484719], [0.178473, 2.663506, 42.894109], [2.865953, 5.565986, 21.838379], [2.91305, 5.520262, 30.247769], [2.960147, 5.474538, 38.657159], [3.007244, 5.428814, 47.066549], [5.618366, 2.80846, 30.208838], [5.665463, 2.762736, 38.618228], [5.71256, 2.717012, 47.027618]]}, "structure_after_relaxing_A": {"symbols": ["O", "O", "O", "O", "O", "O", "O", "O", "O", "O", "O", "O", "O", "O", "O", "O", "O", "O", "O", "O", "O", "O", "O", "O", "O", "O", "O", "O", "O", "O", "O", "O", "O", "Ta", "Ta", "Ta", "Ta", "Ta", "Ta", "Ta", "Ta", "Ta", "Ta", "Ta", "K", "K", "K", "Ag", "Ag", "Ag", "K", "K", "Ag", "Ag", "Ag", "O", "O", "O", "O", "O", "O", "O", "O", "O", "O", "O", "O", "O", "O", "O", "O", "O", "O", "O", "O", "O", "O", "O", "O", "O", "O", "O", "O", "O", "O", "O", "O", "O", "O", "O", "O", "O", "O", "O", "Zr", "Zr", "Zr", "Sn", "Sn", "Sn", "Sn", "Sn", "Sn", "Sn", "Sn", "Sn", "Sn", "Pb", "Pb", "Pb", "Pb", "Pb", "Pb", "Pb", "Pb", "Pb", "Pb", "Pb", "Pb", "Pb"], "cell": [[5.632, 0.0, 0.0], [0.0, 5.632, 0.0], [0.153065, -0.148603, 49.165559]], "positions": [[1.420467, 1.342967, 48.948977], [1.409197, 1.406805, 7.939266], [1.398014, 1.417054, 15.832715], [4.223536, 1.407537, 7.940127], [4.213695, 1.407948, 15.885719], [1.699977, 4.251224, 49.023167], [1.408464, 4.224463, 7.939903], [1.405788, 4.232253, 15.878967], [4.222803, 4.225195, 7.940764], [4.218659, 4.227863, 15.924854], [5.686272, 0.092419, 1.955245], [5.632515, 0.00045, 9.925019], [5.691846, 0.072998, 17.864165], [2.694049, 2.767993, 2.0082], [2.81536, 2.815658, 9.925019], [2.727281, 2.762257, 17.869898], [1.383135, 1.418664, 4.034172], [1.409197, 1.406805, 11.910772], [1.382432, 1.430466, 19.992976], [4.204538, 1.399436, 3.958778], [4.223536, 1.407537, 11.90991], [4.164355, 1.321221, 19.854616], [1.395893, 4.243214, 3.972953], [1.408464, 4.224463, 11.910135], [1.486572, 4.274705, 19.871769], [4.218984, 4.231305, 3.910319], [4.222803, 4.225195, 11.909273], [4.303473, 4.144278, 19.676528], [5.607606, -0.015798, 5.953479], [5.631485, -0.00045, 13.895027], [2.826737, 2.832945, 5.951564], [2.81664, 2.816342, 13.895027], [3.010083, 2.927919, 21.824534], [0.010709, -0.002415, 0.014459], [5.632, 0.0, 7.940015], [5.659065, -0.00627, 15.878211], [2.816, 2.816, 7.940015], [2.835457, 2.801426, 15.884532], [5.673984, 0.008623, 3.985564], [5.632, 0.0, 11.910023], [5.628822, 0.031127, 19.849659], [2.854899, 2.814662, 3.945772], [2.816, 2.816, 11.910023], [2.835569, 2.862078, 19.861484], [2.836832, -0.012636, 1.977105], [2.816012, -2e-06, 9.925019], [2.823923, 0.003632, 17.854832], [5.663222, 2.823492, 1.988526], [5.631877, 2.816043, 9.925019], [5.656904, 2.823083, 17.849815], [2.826023, 0.000194, 5.953942], [2.815988, 2e-06, 13.895027], [5.64925, 2.821183, 5.955571], [5.632123, 2.815957, 13.895027], [5.613394, 2.861977, 21.94344], [1.151427, 1.698517, 23.679356], [1.208354, 1.63602, 32.201316], [1.257697, 1.58891, 40.620121], [3.897812, 1.113831, 23.950246], [3.986495, 1.083098, 32.344544], [4.035286, 1.035276, 40.761023], [4.262414, 1.067136, 49.035584], [1.738644, 4.52427, 23.937365], [1.763247, 4.434592, 32.349014], [1.813494, 4.387962, 40.764147], [4.456473, 3.972472, 24.157546], [4.541387, 3.88167, 32.492241], [4.591387, 3.833737, 40.906191], [4.448061, 4.053052, 0.086585], [0.188742, 0.149558, 26.056766], [0.220475, 0.073845, 34.476435], [0.271994, 0.0213, 42.898971], [2.620049, 2.609611, 26.046066], [2.702213, 2.562463, 34.46599], [2.757825, 2.516878, 42.886499], [1.727716, 1.093562, 28.325068], [1.782483, 1.039171, 36.708959], [1.841468, 0.982294, 45.131054], [4.55539, 1.677404, 28.125198], [4.60638, 1.63068, 36.549539], [4.664679, 1.582268, 44.973391], [1.140838, 3.89, 28.135004], [1.190459, 3.841286, 36.553409], [1.242139, 3.790353, 44.980596], [3.976788, 4.469743, 27.976141], [4.014355, 4.432795, 36.393988], [4.069631, 4.384306, 44.822075], [5.493246, 5.455553, 21.809837], [5.527691, 5.446593, 30.214662], [5.576363, 5.398121, 38.626513], [5.637964, 5.337069, 47.076094], [3.046497, 2.953472, 30.224731], [3.094626, 2.909503, 38.636957], [3.155495, 2.841064, 47.049974], [5.630581, -0.010362, 23.92434], [5.690871, -0.057155, 32.346779], [5.740203, -0.104229, 40.764573], [2.822761, 2.822306, 23.927031], [2.874871, 2.758845, 32.346779], [2.924308, 2.711665, 40.760711], [2.820809, 2.807082, -0.021795], [5.66965, -0.029864, 28.135921], [5.714419, -0.080017, 36.551474], [5.767428, -0.129046, 44.984549], [2.846654, 2.780968, 28.136011], [2.898419, 2.735983, 36.551474], [2.95262, 2.686457, 44.970978], [2.801233, 0.027063, 26.02849], [2.836692, -0.002572, 34.445789], [2.887317, -0.053493, 42.863425], [0.077166, 2.756779, 26.083522], [0.131376, 2.70923, 34.484719], [0.179931, 2.662508, 42.908258], [2.812006, 5.677018, 21.971893], [2.912555, 5.52283, 30.249971], [2.960147, 5.474538, 38.657159], [2.999182, 5.441342, 47.072638], [5.618838, 2.807913, 30.204075], [5.665463, 2.762736, 38.618228], [5.717063, 2.724735, 47.064747]]}}, "run_times": ["r²SCAN relaxation of a strained layer in the DFT code, 4 runs (20 atoms): 54 to 127 s each on 16 vCPUs (Intel Xeon).", "r²SCAN bands and permittivity of a strained layer in the DFT code, 2 runs (20 atoms): 122 to 148 s each on 16 vCPUs (Intel Xeon).", "r²SCAN, HSE06, dielectric-dependent hybrid and spin–orbit levels of a strained layer in the DFT code, 2 runs (20 atoms): 190 to 285 s each on 16 vCPUs (Intel Xeon).", "r²SCAN relaxation of the superlattice (120 atoms): 422 s on 16 vCPUs (Intel Xeon)."]}